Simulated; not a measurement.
{"formula": "Sc3Mg2Ga4", "space_group": "C2/m", "property": "plasma frequency and Fermi velocity", "method": {"name": "r²SCAN", "program": "The DFT code and BoltzTraP2 26.3.1", "known_error": "In our tests on 28 metals, its plasma frequencies missed the measured ones by 13% in the median and were mostly too high, most of all in the magnets Fe and FeSn, at 1.7 and 2.6 times the measured."}, "notes": ["BoltzTraP2 interpolated the bands from 913 irreducible k-points. The sums over the Fermi surface are at 300 K, without spin–orbit coupling. The plasma frequency is Drude's, unscreened. All electrons are taken to have one mean free path λ, which isn't calculated. Correlations that make electrons heavier are left out."], "structure": {"cell": {"a": 10.302, "b": 4.447, "c": 8.456, "beta": 118.5}, "sites": [["Sc", "2a", 0, 0, 0], ["Sc", "4i", 0.345, 0, 0.3244], ["Mg", "4i", 0.3678, 0, 0.7004], ["Ga", "4i", 0.0513, 0, 0.3883], ["Ga", "4i", 0.2801, 0, 0.9462]], "relaxed_in": "r²SCAN", "starting_structure": "a calculated one from the Alexandria database"}, "values": {"plasma_frequency_eV": 3.51, "rms_fermi_velocity_1e5_m_per_s": 4.26, "resistivity_times_mean_free_path_1e-16_ohm_m2": 18.2, "lowest_plasma_frequency_eV": 3.18, "highest_plasma_frequency_eV": 3.99, "resistivity_times_mean_free_path_along_best_axis_1e-16_ohm_m2": 14.7, "resistivity_times_mean_free_path_along_worst_axis_1e-16_ohm_m2": 22.1}, "ground_state": {"method": "r²SCAN", "program": "dft", "energy_above_hull_meV_per_atom": 72, "magnetic_order": "none"}, "notes_on_the_results": {"notes": ["The plasma frequency is 3.99 eV at 8° from the normal to the bc plane, 3.30 along b and 3.18 at 8° from c, with a root mean square of 3.51. On their own k-mesh, these sums have 0.49 states per eV and atom at the Fermi level.", "The resistivity times λ is 14.7 × 10⁻¹⁶ Ω m² at 14° from a, 19.6 along b and 22.1 at 14° from the normal to the ab plane, with a harmonic mean of 18.2."]}, "run_times": {"this_property": ["r²SCAN single point with band energies, 5 runs (9 atoms, 288 k-points): from 11 s (bands at 124 k-points) to 18 s (bands at 913 k-points) on 16 vCPUs, summing to 71 s.", "BoltzTraP2, band interpolation and Boltzmann transport, 3 runs (9 atoms): from 3 s (6 bands, 124 irreducible k-points) to 6 s (7 bands, 913 irreducible k-points) on 4 vCPUs (Intel Xeon), summing to 13 s.", "Together these used 20 vCPU-minutes."]}}